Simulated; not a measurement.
{"material": "amorphous SiO₂/largely crystalline HfO₂ with an oxide layer of 50% Ce and 50% W", "family": "dipole layers between amorphous silica and largely crystalline hafnia", "design": {"dopant": "Ce", "codopant": "W", "share": 50}, "added_cations_1e14_per_cm2": {"Ce": 3.63, "W": 3.63}, "method": "Learned potentials made this structure. NEP89 quenched the two films, and PET-MAD relaxed them, and then, with every mass set to 25 u, melted the middle of the stack at 5000 K, held it at 3200 K for 4.5 ps, cooled it to 1400 K in 9 ps and then to 100 K, and relaxed it. r²SCAN at 500 eV (PAW, Γ point, dipole correction) then relaxed it for up to 12 steps, towards 0.12 eV/Å. Atoms tagged 0 stayed where the potentials put them, and those tagged 2 moved as one body. The undoped stacks' and crystalline oxides' values were calculated beforehand in the DFT code, with the same PAW files. A threshold shift is the vacuum step of a blank, which is the same stack with a layer of HfO₂, less this stack's.", "check_against_measurements": "This method missed its check: for six elements, differences between mean shifts were 0.32 V off, where 0.25 was allowed and predicting no change gives 0.44. That supports a large change's direction, and not its size. The other quantities are unchecked. No measured shift was compared for Ce. No measured shift was compared for W.", "limits": "There is no silicon channel, gate metal or fixed charge, and the layer was put at the interface by hand. The potentials have no explicit long-range electrostatics. PET-MAD's energies favour large dipoles more than r²SCAN's do, so it probably exaggerates differences between layers. The slab's free faces can set its gap. The melt's height is fixed by an assumed volume for each oxide, which the added thickness mostly repeats.", "note": "This is one small glass. Its step scatters from glass to glass by 0.6 to 1.2 V, depending on the layer, so only the mean of many is a prediction. A state's shares are as the DFT code divides it among the atoms, and another division would give other shares.", "zero_of_the_shifts": "The blank only adds HfO₂ to HfO₂, which should shift nothing, yet its vacuum step lies 0.26 ± 0.05 V from that of the stack with no layer, for an unknown cause. So the zero of these shifts is unsure by about that much, and those from the blank were mostly more negative than the measured ones.", "threshold_shift_of_all_cells_V": {"mean": -0.465, "standard_error": 0.059, "cells": 124, "mean_from_the_stack_with_no_layer": -0.196}, "r2SCAN": {"vacuum_step_hafnia_less_silica_eV": -1.421, "slab_gap_eV": 1.439, "highest_filled_state_shares": {"O": 0.95, "Si": 0.0, "Hf": 0.04, "Ce": 0.0, "W": 0.0}, "lowest_empty_state_shares": {"O": 0.03, "Si": 0.0, "Hf": 0.0, "Ce": 0.97, "W": 0.0}, "threshold_shift_V": -0.485, "largest_force_left_eV_per_angstrom": 0.138, "dopants": {"Ce": {"effective_coordination_number": 4.78, "oxygen_bond_angstrom": 2.224, "share_of_its_oxygens_on_Si": 0.56, "share_of_its_oxygens_on_Hf": 0.19}, "W": {"effective_coordination_number": 4.37, "oxygen_bond_angstrom": 1.826, "share_of_its_oxygens_on_Si": 0.0, "share_of_its_oxygens_on_Hf": 0.67}}, "Si_O_Si_bridges": 43, "oxygens_on_one_Si": 10, "O_O_bonds": 0}, "structure_from_the_learned_potentials": {"cell_angstrom": [10.5, 10.5, 30.0], "elements": "O O O O O Si O Si O O O O Si O Si O Si O Si O O O O Si O Si Si Si O Si O O O Si O Si Si O Si Si O O Si O O Si O Si O O O O O O O Si Si O O O O Si O O O O O O Si O O Si O Hf O O O O Hf Hf O O Hf O O Hf O O Hf O Hf O O O O O Hf O Hf O O O O O O O Hf O O O Hf Hf Hf O O Hf O Hf Hf O O O Hf Hf Hf O O O O O O Hf Hf Hf O O Hf O O O O O O Hf O O Ce W O O O O O O Ce O W O O O O Ce O W O O O O O W Ce O", "tags": "0001011101010110011000000001011011100000001011011100110001011111101111011222212112112211212122221211222212212112211212122211112221121112111112121111111111111111111111111111", "positions_angstrom": [[1.98, 3.914, 7.852], [7.871, 2.614, 7.969], [5.545, 5.747, 6.473], [5.438, 8.499, 10.47], [4.013, 0.08, 5.893], [1.355, 1.65, 11.947], [3.15, 4.455, 10.45], [1.656, 4.471, 11.103], [9.98, 6.447, 5.092], [3.624, 8.154, 15.196], [4.756, 4.007, 8.241], [6.75, 0.994, 10.977], [0.583, 4.335, 8.581], [7.488, 9.546, 9.382], [4.197, 9.231, 11.216], [0.914, 9.46, 8.831], [7.845, 2.907, 6.354], [5.628, 5.418, 15.451], [2.154, 10.306, 9.434], [8.814, 4.104, 5.833], [8.344, 1.584, 5.519], [6.611, 7.559, 8.15], [1.002, 4.284, 5.438], [5.262, 9.753, 6.509], [1.362, 9.98, 6.317], [8.335, 0.04, 6.041], [10.143, 5.045, 5.932], [9.092, 0.652, 12.997], [5.351, 8.254, 5.886], [6.123, 5.541, 11.998], [6.492, 0.429, 16.833], [2.798, 0.661, 8.145], [1.738, 0.617, 16.619], [7.968, 0.082, 10.493], [2.531, 2.104, 12.958], [9.176, 7.733, 5.73], [5.084, 4.227, 6.672], [10.095, 8.07, 7.027], [2.203, 3.553, 6.263], [0.196, 9.522, 7.382], [6.27, 3.27, 6.104], [4.989, 9.603, 8.096], [5.35, 1.573, 11.495], [9.394, 0.018, 7.296], [9.055, 1.058, 9.848], [4.626, 4.149, 9.85], [2.123, 1.965, 5.958], [4.643, 8.888, 14.189], [0.18, 0.907, 12.819], [5.673, 5.253, 10.432], [6.756, 10.362, 6.38], [8.835, 9.25, 5.112], [4.06, 8.592, 12.682], [4.368, 0.315, 11.438], [10.26, 2.956, 8.754], [2.582, 0.539, 6.546], [6.294, 7.138, 6.603], [3.006, 9.112, 10.137], [7.734, 7.048, 5.922], [10.058, 7.312, 13.617], [8.416, 3.507, 10.512], [8.427, 3.611, 12.142], [9.603, 4.45, 12.845], [0.898, 3.032, 11.235], [1.723, 0.743, 10.662], [10.331, 5.324, 7.534], [4.927, 2.681, 10.434], [0.768, 5.18, 9.944], [8.829, 2.548, 9.28], [7.028, 4.288, 12.516], [3.7, 4.014, 5.855], [6.093, 8.796, 9.035], [3.591, 7.892, 19.378], [1.872, 7.351, 23.381], [5.369, 0.668, 24.908], [0.121, 0.981, 23.082], [5.368, 3.475, 24.846], [6.254, 5.404, 17.907], [8.872, 2.1, 23.376], [3.931, 6.36, 15.916], [4.067, 0.201, 17.921], [1.869, 0.668, 24.904], [3.744, 3.552, 20.651], [8.31, 0.028, 14.266], [5.373, 8.728, 24.854], [5.372, 7.352, 23.385], [1.81, 7.618, 21.213], [4.363, 2.551, 15.668], [3.622, 10.016, 24.48], [3.206, 5.42, 20.148], [0.123, 10.018, 24.478], [7.243, 2.192, 19.212], [3.621, 0.982, 23.088], [8.872, 5.915, 24.906], [5.367, 5.914, 24.908], [7.125, 8.76, 22.903], [3.277, 1.961, 17.227], [0.121, 6.234, 23.086], [8.785, 1.016, 19.489], [5.393, 7.603, 21.255], [1.87, 5.914, 24.902], [3.621, 6.235, 23.086], [1.868, 3.475, 24.841], [7.121, 6.236, 23.093], [3.904, 2.777, 18.871], [3.615, 3.504, 22.891], [0.119, 4.764, 24.47], [5.341, 9.892, 20.109], [0.121, 8.755, 22.9], [8.681, 4.724, 20.762], [0.018, 3.532, 20.748], [3.617, 4.765, 24.472], [5.37, 2.1, 23.379], [8.946, 2.205, 21.225], [10.044, 2.735, 18.879], [7.123, 10.018, 24.484], [5.344, 2.348, 21.329], [1.87, 2.1, 23.372], [7.189, 8.765, 20.752], [1.874, 8.726, 24.85], [8.87, 3.476, 24.845], [0.116, 3.506, 22.888], [1.95, 6.647, 19.035], [5.105, 6.414, 19.383], [0.207, 9.014, 20.781], [6.124, 8.235, 14.441], [7.119, 3.509, 22.893], [7.121, 0.985, 23.094], [8.873, 8.727, 24.858], [1.861, 10.153, 20.688], [5.54, 8.306, 17.618], [7.119, 4.765, 24.477], [7.016, 3.393, 20.748], [3.512, 9.106, 20.87], [8.902, 7.556, 21.282], [8.876, 0.669, 24.905], [8.99, 6.286, 19.574], [1.852, 2.769, 21.136], [2.623, 5.163, 15.078], [7.051, 6.848, 12.232], [5.616, 4.767, 20.445], [3.63, 8.758, 22.898], [0.013, 7.638, 19.264], [8.872, 7.354, 23.386], [3.62, 6.065, 17.793], [10.137, 9.217, 16.048], [3.694, 3.752, 13.706], [7.202, 5.061, 16.409], [10.127, 3.863, 15.853], [1.797, 5.062, 12.59], [7.332, 3.353, 15.974], [5.412, 2.212, 12.985], [8.242, 6.154, 15.374], [8.922, 10.09, 20.963], [8.075, 8.002, 13.743], [1.85, 8.355, 17.576], [0.155, 4.173, 17.51], [0.48, 5.101, 19.568], [10.382, 10.319, 18.732], [8.382, 2.111, 12.815], [0.917, 5.788, 17.228], [6.343, 1.405, 14.904], [8.808, 5.09, 17.827], [0.783, 9.72, 17.227], [1.686, 3.225, 17.431], [7.489, 9.93, 18.963], [4.88, 10.462, 14.468], [8.66, 9.986, 11.851], [4.75, 5.379, 12.86], [5.705, 9.953, 18.158], [0.266, 5.501, 14.242], [7.179, 7.196, 19.451]]}, "structure_after_r2SCAN": {"cell_angstrom": [10.5, 10.5, 30.0], "elements": "O O O O O Si O Si O O O O Si O Si O Si O Si O O O O Si O Si Si Si O Si O O O Si O Si Si O Si Si O O Si O O Si O Si O O O O O O O Si Si O O O O Si O O O O O O Si O O Si O Hf O O O O Hf Hf O O Hf O O Hf O O Hf O Hf O O O O O Hf O Hf O O O O O O O Hf O O O Hf Hf Hf O O Hf O Hf Hf O O O Hf Hf Hf O O O O O O Hf Hf Hf O O Hf O O O O O O Hf O O Ce W O O O O O O Ce O W O O O O Ce O W O O O O O W Ce O", "tags": "0001011101010110011000000001011011100000001011011100110001011111101111011222212112112211212122221211222212212112211212122211112221121112111112121111111111111111111111111111", "positions_angstrom": [[1.98, 3.914, 7.852], [7.871, 2.614, 7.969], [5.545, 5.747, 6.473], [5.47, 8.472, 10.449], [4.013, 0.08, 5.893], [1.411, 1.551, 11.994], [3.27, 4.066, 10.551], [1.745, 4.289, 11.103], [9.98, 6.447, 5.092], [3.425, 8.173, 15.072], [4.756, 4.007, 8.241], [6.782, 0.652, 11.281], [0.583, 4.335, 8.581], [7.505, 9.549, 9.344], [4.178, 9.174, 11.122], [0.914, 9.46, 8.831], [7.845, 2.907, 6.354], [5.674, 5.054, 15.372], [2.166, 10.282, 9.416], [8.814, 4.104, 5.833], [8.344, 1.584, 5.519], [6.611, 7.559, 8.15], [1.002, 4.284, 5.438], [5.262, 9.753, 6.509], [1.362, 9.98, 6.317], [8.335, 0.04, 6.041], [10.143, 5.045, 5.932], [9.189, 0.513, 12.954], [5.351, 8.254, 5.886], [6.191, 5.434, 12.0], [6.574, 0.048, 16.587], [2.798, 0.661, 8.145], [1.824, 0.298, 16.386], [8.024, -0.012, 10.518], [2.588, 2.046, 12.978], [9.176, 7.733, 5.73], [5.084, 4.227, 6.672], [10.095, 8.07, 7.027], [2.203, 3.553, 6.263], [0.196, 9.522, 7.382], [6.27, 3.27, 6.104], [4.989, 9.603, 8.096], [5.401, 1.44, 11.455], [9.394, 0.018, 7.296], [8.975, 1.081, 9.861], [4.742, 3.968, 9.847], [2.123, 1.965, 5.958], [4.552, 8.687, 14.038], [0.278, 0.791, 12.906], [5.742, 5.105, 10.45], [6.756, 10.362, 6.38], [8.835, 9.25, 5.112], [3.962, 8.458, 12.538], [4.314, 0.272, 11.337], [10.26, 2.956, 8.754], [2.582, 0.539, 6.546], [6.294, 7.138, 6.603], [3.02, 9.041, 10.024], [7.734, 7.048, 5.922], [9.939, 7.144, 13.546], [8.45, 3.505, 10.546], [8.513, 3.533, 12.179], [9.697, 4.364, 12.884], [0.889, 2.918, 11.283], [1.744, 0.657, 10.692], [10.331, 5.324, 7.534], [5.276, 2.497, 10.26], [0.91, 5.094, 9.967], [8.821, 2.562, 9.281], [7.12, 4.225, 12.594], [3.7, 4.014, 5.855], [6.108, 8.803, 9.016], [3.665, 7.555, 19.201], [1.943, 7.015, 23.177], [5.44, 0.332, 24.705], [0.192, 0.645, 22.879], [5.439, 3.139, 24.643], [6.323, 4.968, 17.828], [8.943, 1.765, 23.172], [4.218, 6.467, 15.78], [4.15, -0.148, 17.694], [1.94, 0.332, 24.7], [3.814, 3.199, 20.478], [8.339, -0.142, 14.17], [5.444, 8.392, 24.651], [5.444, 7.016, 23.182], [1.888, 7.288, 21.02], [4.489, 2.252, 15.557], [3.693, 9.68, 24.277], [3.28, 5.061, 19.897], [0.194, 9.682, 24.275], [7.314, 1.864, 18.997], [3.692, 0.646, 22.885], [8.943, 5.58, 24.702], [5.438, 5.578, 24.705], [7.196, 8.424, 22.7], [3.341, 1.635, 17.045], [0.192, 5.898, 22.883], [8.849, 0.684, 19.256], [5.467, 7.272, 21.058], [1.941, 5.578, 24.698], [3.692, 5.899, 22.882], [1.939, 3.139, 24.638], [7.192, 5.9, 22.89], [3.935, 2.403, 18.706], [3.686, 3.168, 22.688], [0.19, 4.428, 24.267], [5.412, 9.524, 19.86], [0.192, 8.419, 22.697], [8.757, 4.379, 20.559], [0.083, 3.189, 20.535], [3.688, 4.429, 24.269], [5.441, 1.764, 23.176], [9.018, 1.856, 21.006], [10.125, 2.411, 18.647], [7.194, 9.682, 24.281], [5.42, 1.985, 21.119], [1.941, 1.764, 23.169], [7.252, 8.428, 20.535], [1.946, 8.39, 24.646], [8.941, 3.14, 24.641], [0.187, 3.17, 22.684], [2.036, 6.316, 18.799], [5.148, 6.042, 19.233], [0.279, 8.658, 20.588], [5.797, 7.685, 14.48], [7.19, 3.173, 22.69], [7.192, 0.65, 22.891], [8.944, 8.391, 24.654], [1.915, 9.806, 20.437], [5.563, 7.94, 17.295], [7.19, 4.43, 24.274], [7.084, 3.048, 20.551], [3.575, 8.778, 20.67], [8.968, 7.216, 21.082], [8.947, 0.333, 24.702], [9.06, 5.952, 19.389], [1.916, 2.428, 20.944], [2.835, 5.248, 14.966], [7.083, 6.775, 12.223], [5.664, 4.42, 20.326], [3.701, 8.422, 22.695], [0.081, 7.289, 19.078], [8.944, 7.018, 23.182], [3.756, 5.834, 17.557], [10.218, 8.863, 15.788], [3.787, 3.704, 13.736], [7.239, 4.747, 16.302], [10.222, 3.645, 15.618], [1.887, 4.952, 12.565], [7.461, 3.056, 15.806], [5.4, 2.182, 12.895], [8.181, 6.031, 15.372], [8.998, 9.745, 20.718], [7.997, 7.796, 13.858], [1.906, 8.051, 17.422], [0.224, 3.859, 17.301], [0.556, 4.752, 19.346], [10.419, 10.006, 18.432], [8.487, 2.001, 12.799], [0.985, 5.487, 17.018], [6.437, 1.238, 14.726], [8.89, 4.76, 17.642], [0.856, 9.4, 16.974], [1.763, 2.917, 17.163], [7.542, 9.586, 18.731], [5.132, 10.19, 14.154], [8.887, 9.882, 11.759], [4.812, 5.331, 12.838], [5.774, 9.589, 17.903], [0.446, 5.456, 14.201], [7.248, 6.87, 19.238]]}, "run_times": ["melt and quench of 2 cells with the learned potential PET-MAD, 64 runs (172 atoms): 3,196 to 5,453 s each on 4 vCPUs (AMD EPYC).", "r²SCAN relaxation, 128 runs (172 atoms): 432 to 8,788 s each on 16 vCPUs (AMD EPYC, Intel Xeon).", "HSE06 single point, 4 runs (172 atoms): 599 to 1,943 s each on 16 vCPUs (AMD EPYC, Intel Xeon)."]}